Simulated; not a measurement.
{"formula": "BaMgSnSb2", "space_group": "Cmc2_1", "property": "Seebeck coefficient against doping and temperature", "of": {"carriers": "holes"}, "method": {"name": "Boltzmann equation at a constant relaxation time, on r²SCAN's bands with spin–orbit coupling and without rVV10", "program": "The DFT code and BoltzTraP2 26.3.1", "known_error": "In our tests on six undoped semimetals at 300 K, it had the wrong sign in four, and missed the measured coefficients by 9 to 177 μV/K. In later tests with the DFT code on ScAs and WSi₂, whose bands overlap by over 1 eV, it had the right signs, and missed their small coefficients by up to 7 μV/K. Our only test on a doped crystal whose bands overlap by over 0.1 eV in r²SCAN was Cu₃SbSe₄, which is really a semiconductor, and there it missed measured coefficients by up to 340 μV/K. Our checks add no k-points between the lines that a note describes, so a value can occasionally be off by several times what they show, above all where many bands cross near an edge, as in a supercell."}, "notes": ["Each mass is that of one parabolic band with as many holes and the same conductivity or Seebeck coefficient. Those are of the holes alone, and count the undoped crystal's own among them.", "The values without an axis are for grains of all orientations side by side.", "While one sign of carrier conducts, the coefficient depends on how the relaxation time changes with energy, and not on its length. The second set of values has scattering in proportion to the density of states, which in doped crystals missed measurements by more, nearly always falling short, and sometimes had the wrong sign. Among undoped semimetals it had the measured sign in CoSi, NbP, NbAs, TaAs and ScAs, but on r²SCAN's bands not in Fe₂VAl.", "Doping only moves the Fermi level in the static crystal's bands, which is crude at 10²¹ per cm³. Phonon drag and polarons are left out, and whether the crystal can be so doped or so heated isn't calculated."], "caution": "Some of these results are doubtful; see the notes after them.", "structure": {"cell": {"a": 4.845, "b": 18.042, "c": 7.518}, "sites": [["Ba", "4a", 0, 0.186, 0], ["Mg", "4a", 0, 0.4005, 0.1082], ["Sn", "4a", 0, 0.0266, 0.3012], ["Sb", "4a", 0, 0.1722, 0.5026], ["Sb", "4a", 0, 0.4515, 0.4742]], "relaxed_in": "r²SCAN+rVV10", "starting_structure": "a calculated one from the Open Quantum Materials Database"}, "values": {"net_doping_per_cm3": [1e+18, 1e+19, 1e+20, 1e+21], "seebeck_coefficient_microvolt_per_K": {"300 K": [-4, -4, -3, 9], "600 K": [-12, -11, -8, 24], "900 K": [-19, -19, -14, 38]}, "seebeck_coefficient_with_scattering_by_density_of_states_microvolt_per_K": {"300 K": [-11, -12, -15, -10], "600 K": [-25, -25, -27, -7], "900 K": [-33, -34, -35, -6]}, "seebeck_coefficient_by_axis_microvolt_per_K": {"a": {"300 K": [-15, -15, -13, 14], "600 K": [-31, -31, -27, 31], "900 K": [-43, -42, -38, 43]}, "b": {"300 K": [18, 18, 13, -16], "600 K": [24, 24, 18, -31], "900 K": [18, 18, 15, -35]}, "c": {"300 K": [6, 6, 8, 9], "600 K": [9, 10, 13, 29], "900 K": [11, 11, 16, 47]}}, "conductivity_over_relaxation_time_1e18_per_ohm_m_s": {"300 K": [38, 38, 38, 38], "600 K": [39, 39, 39, 41], "900 K": [41, 41, 40, 44]}, "conductivity_over_relaxation_time_by_axis_1e18_per_ohm_m_s": {"a": {"300 K": [64, 63, 59, 52], "600 K": [67, 66, 62, 57], "900 K": [72, 71, 67, 63]}, "b": {"300 K": [14, 14, 15, 13], "600 K": [14, 14, 14, 13], "900 K": [13, 13, 14, 12]}, "c": {"300 K": [37, 37, 38, 50], "600 K": [38, 38, 39, 53], "900 K": [39, 39, 40, 55]}}, "undoped_seebeck_coefficient_microvolt_per_K": {"300 K": -4, "600 K": -12, "900 K": -19}, "undoped_seebeck_coefficient_with_scattering_by_density_of_states_microvolt_per_K": {"300 K": -11, "600 K": -25, "900 K": -33}, "undoped_seebeck_coefficient_by_axis_microvolt_per_K": {"a": {"300 K": -16, "600 K": -31, "900 K": -43}, "b": {"300 K": 18, "600 K": 24, "900 K": 18}, "c": {"300 K": 6, "600 K": 9, "900 K": 11}}, "undoped_conductivity_over_relaxation_time_1e18_per_ohm_m_s": {"300 K": 38, "600 K": 39, "900 K": 41}, "undoped_conductivity_over_relaxation_time_by_axis_1e18_per_ohm_m_s": {"a": {"300 K": 64, "600 K": 67, "900 K": 72}, "b": {"300 K": 14, "600 K": 14, "900 K": 13}, "c": {"300 K": 37, "600 K": 38, "900 K": 39}}, "undoped_carriers_of_each_sign_per_cm3": {"300 K": 2e+20, "600 K": 2.2e+20, "900 K": 2.5e+20}, "fermi_level_below_the_valence_band_top_eV": {"300 K": [0.31, 0.32, 0.35, 0.6], "600 K": [0.31, 0.31, 0.35, 0.59], "900 K": [0.3, 0.31, 0.34, 0.58]}, "conductivity_mass_in_electron_masses": {"300 K": [0.36, 0.36, 0.4, 0.81], "600 K": [0.4, 0.4, 0.44, 0.79], "900 K": [0.46, 0.46, 0.49, 0.77]}, "seebeck_mass_in_electron_masses": {"300 K": [0.38, 0.38, 0.37, 0.66], "600 K": [0.39, 0.39, 0.4, 0.75], "900 K": [0.43, 0.43, 0.45, 0.81]}, "highest_power_factor_over_relaxation_time_1e10_W_per_m_K2_s": {"300 K": 0.28, "600 K": 2.3, "900 K": 6.2}, "doping_at_that_power_factor_per_cm3": {"300 K": 1e+21, "600 K": 1e+21, "900 K": 1e+21}, "seebeck_coefficient_at_that_power_factor_microvolt_per_K": {"300 K": 9, "600 K": 24, "900 K": 38}, "overlap_of_these_bands_eV": 0.65}, "ground_state": {"method": "r²SCAN+rVV10", "program": "dft", "energy_above_hull_meV_per_atom": 78, "magnetic_order": "none"}, "notes_on_the_results": {"notes": ["The undoped crystal's own electrons and holes change the coefficient by 10 μV/K or more up to 10²¹ per cm³ at 300 K, up to 10²¹ at 600 K and up to 10²¹ at 900 K, and the second set's often at heavier doping and lower temperature too. Those values, of which some even have their sign reversed, hang on the overlap, and on giving electrons and holes the same relaxation time. r²SCAN can close a real gap. HSE06 gives these bands no gap.", "The bands have an overlap of 0.65 eV, against an overlap of 0.63 eV without spin–orbit coupling. A narrow gap or an overlap can change much with the method, and these results with it.", "Within 0.3 eV of their top, the valence bands have maxima at a point near k = (0.39, 0.01, 0) (2 valleys, in one spin–orbit branch) and at a point near k = (0.38, 0, 0) (2 valleys, in one spin–orbit branch, 0.05 eV lower). Here k is in the reciprocal axes of the conventional cell. Valleys with a barrier of under 15 meV between them count as one. Where the coupling parts the spins, a valley that is named for a point may lie beside it. Where two bands cross, the interpolation can make the crossing look like a valley.", "The sums count the calculated bands' states within 1.2 eV of the band edges, with BoltzTraP2's limit on the Fermi function's argument (fd._FD_XMAX) set to 60. For the second set, our script finds the mean squared velocity at each energy in bins of 0.005 meV, on up to eight randomly shifted k-meshes.", "BoltzTraP2 interpolated the bands from 1,295 k-points that symmetry leaves distinct, and misses further points near the edges by about 1 meV. The crystal's lattice planes lie up to 9.0 Å apart, so each k-point near a band edge was put on a line of 16 across the zone, at right angles to those planes. As a check, the sums were repeated with lines of half as many, and with a Fourier series that is smoother from one line to the next, and on a coarser mesh of the interpolated bands, each time with other random shifts. That changes the given tables of Seebeck coefficients and conductivities by 1% or less, with a coefficient's size taken as at least 86 μV/K and at most 500.", "If the real crystal has a gap, even HSE06 may leave it too narrow or closed, since the structure was relaxed without one, which can move the bonds that set it.", "The undoped values hang on the overlap, and the coefficient above all on the assumption that electrons and holes have the same relaxation time.", "The highest power factor is sought among the dopings of 10¹⁷ to 10²¹ per cm³ that give the coefficient the carriers' own sign, and leave the Fermi level within 0.5 eV of the overlap. At 300, 600 and 900 K it is still rising at one of those limits. At 300, 600 and 900 K its coefficient is under 100 μV/K in size, so the carriers' own conduction of heat would leave a poor thermoelectric."]}, "run_times": {"this_property": ["r²SCAN single point (10 atoms, 36 k-points): 11 s on 4 vCPUs (Intel Xeon).", "r²SCAN single point (10 atoms, 320 k-points): 25 s on 16 vCPUs (Intel Xeon).", "r²SCAN single point with band energies, 2 runs (10 atoms, 160 k-points): 35 s (bands at 152 k-points) and 43 s (bands at 419 k-points) on 16 vCPUs (Intel Xeon).", "r²SCAN single point with band energies (10 atoms, 160 k-points, bands at 19 k-points): 37 s on 4 vCPUs (Intel Xeon).", "r²SCAN+SOC single point with band energies, 4 runs (10 atoms, 162 k-points): from 68 s (bands at 34 k-points) to 3.8 min (bands at 198 k-points) on 16 vCPUs (Intel Xeon), summing to 11 min.", "r²SCAN+SOC single point with band energies, 3 runs (10 atoms, 162 k-points): from 3.5 min (bands at 198 k-points) to 5.8 min (bands at 197 k-points) on 16 vCPUs (Intel Xeon), summing to 15 min.", "BoltzTraP2, band interpolation and Boltzmann transport, 4 runs (10 atoms, 20 bands): from 36 s to 79 s (both of those: 1,295 irreducible k-points) on 4 vCPUs (AMD EPYC), summing to 4.0 min.", "BoltzTraP2, band interpolation and search for valleys (10 atoms, 20 bands, 708 irreducible k-points): 14 s on 4 vCPUs (Intel Xeon).", "Together these used 7.7 vCPU-hours."]}}